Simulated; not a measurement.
{"formula": "RbTi2OSe2", "space_group": "P4/mmm", "property": "magnetic ground state among collinear orders", "method": {"name": "r²SCAN", "program": "dft", "known_error": "On metals with no moment on V to Ni or in an f shell in our tests, it told rightly whether a magnet has a net moment or is an antiferromagnet in 4 of 7, gave moments to 7 of 18 that have no magnetic order, and made weak magnets' moments several times too large. Its competing phases and elements may have used any of our builds. Put on one zero, their energies agreed within 0.13 meV per atom in nine of ten, but about one magnetic run in fifty ended in another state."}, "notes": ["The moments are spins alone, and a site's is that within a sphere whose radius is about 0.4 of its atom's shortest bond.", "Without a U, r²SCAN can turn an insulating sulfide or selenide with moments into a metal, as r²SCAN did GaV₄S₈ in our tests, though most such metals had no gap in HSE06 either.", "r²SCAN can give a metal moments that are too large, or that the real one lacks, and can choose the wrong order."], "caution": "Some of these results are doubtful; see the notes after them.", "values": {"magnetic_order": "antiferromagnetic", "kind_of_order_is_decided_in_this_method": true, "net_moment_μB_per_formula_unit": 0.0, "site_moments_μB": {"Ti": [0.67, -0.67]}, "list_of_orders": [{"order": "the ground state's order (spins opposed in half of the Ti–Ti pairs at 2.89 Å, half at 4.09 Å and none at 7.66 Å)", "energy_meV_per_magnetic_atom": -30}, {"order": "spins opposed in half of the Ti–Ti pairs at 2.89 Å, half at 4.09 Å and all at 7.66 Å", "energy_meV_per_magnetic_atom": -29}, {"order": "spins opposed in half of the Ti–Ti pairs at 2.89 Å, all at 4.09 Å and none at 7.66 Å", "energy_meV_per_magnetic_atom": -6.0}, {"order": "spins opposed in half of the Ti–Ti pairs at 2.89 Å, all at 4.09 Å and all at 7.66 Å", "energy_meV_per_magnetic_atom": -4.3}, {"order": "parallel spins", "energy_meV_per_magnetic_atom": 0}]}, "structure": {"cell": {"a": 4.079, "c": 7.702}, "sites": [["Rb", "1a", 0, 0, 0], ["Ti", "2e", 0, 0.5, 0.5], ["O", "1b", 0, 0, 0.5], ["Se", "2h", 0.5, 0.5, 0.2718]], "relaxed_in": "r²SCAN", "starting_structure": "a calculated one, made by putting other elements into a structure from the Materials Project or the Crystallography Open Database and relaxing it with the learned potential PET-OMat"}, "ground_state": {"method": "r²SCAN", "program": "dft", "energy_above_hull_meV_per_atom": 0}, "notes_on_the_results": {"notes": ["By their coarse meshes of k-points, the list's energies can be several meV off.", "Spins are opposed in half of the Ti–Ti pairs at 2.88 Å and in half at 4.08 Å. The pairs that O bridges at over 140° are Ti–O–Ti at 4.08 Å (180°), all opposed.", "This is the lowest state found from ten collinear starts. The list's distances and energies, per Ti, are from rougher runs with fewer k-points, on the structure relaxed from parallel spins. With the two compared states relaxed and with the full k-points, this state lies 30 meV per Ti below parallel spins. The list leaves out further states, from −0.9 up."]}}